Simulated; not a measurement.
{"formula": "BaLaCdNbO6", "space_group": "P1", "property": "spin–orbit splittings at the band edges", "method": {"name": "r²SCAN with spin–orbit coupling", "program": "dft", "known_error": "In our tests on 11 semiconductors with no atom heavier than tellurium, r²SCAN's split-off energies were typically 5% under the measured ones (in Carrier and Wei, arXiv:cond-mat/0403409), while its gaps are usually too narrow, and its spin splittings have had only one test against measurement (Sakano et al., arXiv:1205.3005)."}, "notes": ["The bands, and so the gap, were made self-consistent with spin–orbit coupling, with no atom moved.", "Coordinates of k are in the reciprocal axes of the conventional cell.", "The remaining notes are on the crystal's structure and ground state.", "In a wide-gap oxide of Ti, V, Nb, Ta, Mo or W, the gap in r²SCAN is typically 0 to 15% below the measured edge of absorption, by our tests."], "structure": {"cell": {"a": 5.837, "b": 5.858, "c": 5.873, "alpha": 90.45, "beta": 119.34, "gamma": 119.35}, "sites": [["Ba", "1a", 0, 0, 0], ["La", "1a", 0.0087, 0.487, 0.5253], ["Cd", "1a", 0.5066, 0.7508, 0.2558], ["Nb", "1a", 0.5057, 0.2555, 0.7525], ["O", "1a", 0.0366, 0.0787, 0.5534], ["O", "1a", 0.4599, 0.9505, 0.9042], ["O", "1a", 0.472, 0.5392, 0.569], ["O", "1a", 0.4856, 0.0753, 0.456], ["O", "1a", 0.617, 0.4817, 0.0984], ["O", "1a", 0.9775, 0.4711, 0.9305]], "relaxed_in": "r²SCAN", "starting_structure": "a calculated one from the Alexandria database"}, "values": {"r²SCAN_gap_without_the_coupling_eV": 3.64, "r²SCAN_gap_with_the_coupling_eV": 3.62, "valence_top_at": "near k = (0.48, −0.47, 0.02)", "conduction_bottom_at": "near k = (0.37, −0.38, 0.37)", "valence_spin_splitting_meV": 3, "valence_spin_splitting_coefficient_α_eV_Å": 0.09, "conduction_spin_splitting_meV": 44}, "ground_state": {"method": "r²SCAN", "program": "dft", "energy_above_hull_meV_per_atom": 32, "magnetic_order": "none"}, "notes_on_the_results": {"notes": ["Without the coupling, neither edge is a threefold level that lies clear of the other bands, so no split-off energy is given.", "Spins at the valence edge: the band's two branches lie 2.6 meV apart. The edge lies 0.041 Å⁻¹ from the zone-boundary point k = (0.5, −0.5, 0), where time reversal makes them meet, and under 1 meV higher than the band there. Near that point they part by 2αk, with a linear coefficient α of 0.09 eV Å roughly along [2 1 1] and next to nothing across it. The edge was found in a direction in which α is under 0.05 eV Å. The spins keep mostly to one axis, roughly along [1 −1 0]. Their component along it makes up 97% of their squared length, with each direction of k weighted by its splitting squared. Rashba's pattern makes up 45% of the spins' squared length, with the same weights.", "Spins at the conduction edge: the band's two branches lie 44 meV apart, with their spins roughly along [3 3 1]. The edge is a valley away from the k-points at which time reversal makes them meet, so it has no linear coefficient. Of such points the band comes nearest to the edge at the zone-boundary point k = (0.5, −0.5, 0), 82 meV higher, near which its branches part by 2αk, with α of 0.08 eV Å roughly along [2 2 3], under 0.05 along [1 −3 2], and next to nothing at right angles to both."]}, "run_times": {"this_property": ["r²SCAN+SOC single point with band energies (10 atoms, 4×4×4 k-mesh, with a search for the band edges over many further k-points): 15 s on 16 vCPUs (AMD EPYC)."]}}